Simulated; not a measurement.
{"formula": "YFeRuGe2", "space_group": "I-4m2", "property": "Bader charges", "method": {"name": "r²SCAN, with Bader's analysis of the density", "program": "our DFT code", "known_error": "In our tests on over 100 crystals, our DFT code's and VASP's mean charges of an element differed by 0.01 e in the median, and by about 0.3 e at most, in perchlorates, where our DFT code's match a calculation with all the electrons."}, "notes": ["A Bader charge is not an oxidation state: in a salt it's usually smaller, and in an alloy it also counts how the atoms share the space.", "Our own script averages the atoms' charges, and gives any maximum of the density on a bond between two like atoms of a non-metal or metalloid to those atoms.", "Electrons between the atoms, as in an electride, count as an atom's unless the density has a maximum there.", "The remaining notes are on the crystal's structure and ground state.", "r²SCAN puts the magnetic metals Cr, Fe and Co too low in energy beside many of their compounds, so one that has been made can seem unstable, most of all where that element is among its competing phases.", "r²SCAN can give a metal moments that are too large, or that the real one lacks, and can choose the wrong order."], "values": {"mean_charges_e": {"Y": 1.71, "Fe": 0.31, "Ru": -0.69, "Ge": -0.66}, "mean_basin_volumes_Å3": {"Y": 15.4, "Fe": 12.9, "Ru": 19.4, "Ge": 18.8}}, "structure": {"cell": {"a": 3.985, "c": 10.737}, "sites": [["Y", "2a", 0, 0, 0], ["Fe", "2c", 0, 0.5, 0.25], ["Ru", "2d", 0, 0.5, 0.75], ["Ge", "4e", 0, 0, 0.3823]], "relaxed_in": "r²SCAN", "starting_structure": "a calculated one from the Open Quantum Materials Database"}, "ground_state": {"method": "r²SCAN", "program": "our DFT code", "energy_above_hull_meV_per_atom": 24, "magnetic_order": "antiferromagnetic"}, "run_times": {"this_property": ["Our DFT code, r²SCAN single point with Bader charges (10 atoms, 540 k-points, spin-polarised): 56 s on 16 vCPUs (AMD EPYC)."]}}